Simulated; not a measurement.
{"formula": "Fe2RuGe", "space_group": "Pmmm", "property": "Bader charges", "method": {"name": "r²SCAN, with Bader's analysis of the density", "program": "our DFT code", "known_error": "In our tests on over 100 crystals, our DFT code's and VASP's mean charges of an element differed by 0.01 e in the median, and by about 0.3 e at most, in perchlorates, where our DFT code's match a calculation with all the electrons."}, "notes": ["Sites are numbered by element in the order of the structure's list, and are given only where an element's atoms differ by 0.05 e or more.", "A Bader charge is not an oxidation state: in a salt it's usually smaller, and in an alloy it also counts how the atoms share the space.", "Our own script averages the atoms' charges, and gives any maximum of the density on a bond between two like atoms of a non-metal or metalloid to those atoms.", "Electrons between the atoms, as in an electride, count as an atom's unless the density has a maximum there.", "The remaining notes are on the crystal's structure and ground state.", "r²SCAN puts the magnetic metals Cr, Fe and Co too low in energy beside many of their compounds, so one that has been made can seem unstable, most of all where that element is among its competing phases.", "r²SCAN can give a metal moments that are too large, or that the real one lacks, and can choose the wrong order."], "values": {"mean_charges_e": {"Fe": 0.29, "Ru": -0.6, "Ge": 0.02}, "charges_of_unlike_sites_e": {"Fe1": 0.42, "Fe2": 0.16}, "mean_basin_volumes_Å3": {"Fe": 11.1, "Ru": 15.8, "Ge": 13.2}}, "structure": {"cell": {"a": 2.997, "b": 4.039, "c": 4.228}, "sites": [["Fe", "1a", 0, 0, 0], ["Fe", "1f", 0.5, 0.5, 0], ["Ru", "1d", 0.5, 0, 0.5], ["Ge", "1g", 0, 0.5, 0.5]], "relaxed_in": "r²SCAN", "starting_structure": "a calculated one from the Alexandria database"}, "ground_state": {"method": "r²SCAN", "program": "our DFT code", "energy_above_hull_meV_per_atom": 98, "magnetic_order": "antiferromagnetic"}, "run_times": {"this_property": ["Our DFT code, r²SCAN single point with Bader charges (8 atoms, 1,920 k-points, spin-polarised): 67 s on 16 vCPUs (Intel Xeon)."]}}